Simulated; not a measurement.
{"formula": "CrVS4", "space_group": "P-6m2", "property": "electric field gradients and quadrupole couplings", "method": {"name": "r²SCAN+rVV10", "program": "dft", "known_error": "In our tests on 74 crystals, none a known magnet or with a U, 83 quadrupole couplings lay typically 10% from the measured ones, but small ones can be far off, and in four salts with nearly degenerate d orbitals Fe's Mössbauer splittings were mostly 1.6 to 3 times too large."}, "notes": ["The gradients are for atoms at rest. Vzz is the tensor's principal value of largest size. A coupling is the size of eQVzz/h, for the isotope's tabulated quadrupole moment Q (Stone, IAEA, INDC(NDS)-0833, 2021). A site's number counts its element's sites in the structure's order.", "The gradients are those of the magnetic state, whose order, uneven filling of the orbitals or slight distortion can give a site a gradient or an asymmetry that the structure's symmetry forbids. Where it makes a site's atoms differ, the largest is given. An NQR line leaves out the hyperfine field of that order, which would split it.", "The remaining notes are on the crystal's structure and ground state.", "r²SCAN+rVV10 can choose the wrong magnetic order, or give one to a crystal that really has none."], "caution": "The crystal's structure or ground state is in some doubt; see the notes after the results.", "values": {"sites": {"Cr": {"Vzz_1e21_V_per_m2": -5.18, "asymmetry": 0.75, "isotope": "53Cr", "quadrupole_coupling_size_MHz": 18.8, "highest_NQR_line_MHz": 10.2}, "V": {"Vzz_1e21_V_per_m2": -5.87, "asymmetry": 0.02, "Vzz_axis": "along c", "isotope": "51V", "quadrupole_coupling_size_MHz": 7.38, "highest_NQR_line_MHz": 1.58}, "S1": {"Vzz_1e21_V_per_m2": -5.18, "asymmetry": 0.0, "isotope": "33S", "quadrupole_coupling_size_MHz": 8.7, "highest_NQR_line_MHz": 4.35}, "S2": {"Vzz_1e21_V_per_m2": -6.05, "asymmetry": 0.05, "isotope": "33S", "quadrupole_coupling_size_MHz": 10.2, "highest_NQR_line_MHz": 5.08}}}, "structure": {"cell": {"a": 3.147, "c": 12.162}, "sites": [["Cr", "1a", 0, 0, 0], ["V", "1d", "1/3", "2/3", 0.5], ["S", "2g", 0, 0, 0.3777], ["S", "2h", "1/3", "2/3", 0.1188]], "relaxed_in": "r²SCAN+rVV10", "starting_structure": "a guess, made by putting other elements into another crystal's structure, and relaxing or resizing it with learned potentials"}, "ground_state": {"method": "r²SCAN+rVV10", "program": "dft", "energy_above_hull_meV_per_atom": 103, "magnetic_order": "ferrimagnetic"}, "notes_on_the_results": {"notes": ["By Löwdin's projections, V's d orbitals hold 3.80 electrons, and dxy + dx²−y² − (dxz + dyz)/2 − dz² is −0.10, with z along the axis of Vzz. These counts move charge from anions to cations, so they compare only between sites with like neighbours, and to about 0.03 electron. A positive imbalance makes Vzz more positive, but uneven p orbitals, which aren't counted, often outweigh it.", "The remaining notes are on the crystal's structure and ground state.", "The crystal's relaxation began in space group P3m1 with 6 atoms in the primitive cell, and ended within 0.03 Å of the higher symmetry of space group P-6m2.", "In its magnetic order, a distortion strains the crystal by up to 0.2% and shifts atoms by up to 0.01 Å, which is averaged out in the structure that is given.", "Calculated moments can open a gap as narrow as this crystal's in one that is really a metal, as r²SCAN's do in TaSe₂, though a real gap may also be wider."]}, "run_times": {"this_property": ["r²SCAN+rVV10 single point with electric field gradients (24 atoms, 256 k-points, spin-polarised): 4.0 min on 16 vCPUs (AMD EPYC).", "r²SCAN+rVV10 single point (24 atoms, 256 k-points, spin-polarised): 4.9 min on 16 vCPUs (AMD EPYC).", "Together these used 2.4 vCPU-hours."]}}